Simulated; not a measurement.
{"material": "amorphous Nb₀.₆Ga₀.₄O₂.₁ on 4H-SiC", "family": "amorphous insulators on GaN and silicon carbide", "design": {"channel": "4H-SiC", "host": "Nb", "guest": "Ga", "share": 0.4, "nitrogen": 0}, "what": "one periodic stack of amorphous Nb₀.₆Ga₀.₄O₂.₁ and 4H-SiC(0001), with two interfaces", "formula": "Ga13Nb19C120H24O79Si120", "method": "Quenched from the melt with the learned potential PET-MAD, and partly relaxed in r²SCAN with the channel's inner planes held. The barriers use this stack's line-up, HSE06 edges for the channel, and dielectric-dependent PBE0 edges for the vibrating glass. The channel is two mirrored halves, whose backs are capped with hydrogen and face each other across a gap.", "check_against_measurements": {"summary": "Barriers for holes were compared with 18 photoemission values from three groups, mostly of simple oxides on GaN. A change of insulator within one group's values was 0.63 eV off, against 1.03 eV for predicting no change, but among the metal oxides alone it was hardly better than predicting no change. Barriers for electrons failed the same check (1.6 eV off, no better than no change), and oxynitrides, the interface's own dipole and the other properties are unchecked.", "properties": {"barrier for holes": {"bar": "missed, with an error in a change of 0.63 eV, where 0.5 was allowed and predicting no change gives 1.03", "least_change_taken_as_resolved": "0.65 eV"}}, "failed": {"barrier for electrons": "an error in a change of 1.63 eV, against a bar of 0.50 and 1.60 for predicting no change"}}, "known_limit": "Against 12 measured cases on GaN and SiC, ten of this method's conduction edges were within about 0.8 eV, as often high as low. MgO's was about 3 eV too low, and that of an oxide of Al and Ti 1.5 eV too high. So a change in the barrier for electrons between insulators was no better than predicting none.", "caveats": ["By our own rule, a cell is partly crystallised if its cations' strongest Bragg peak is over half a perfect crystal's. Glassy ones have 0.15 to 0.4 of it, and some lie between.", "The hybrid's gaps of these glasses can miss those of real films by about 2 eV either way. Silica's is 9.9 eV against a measured 8.9 (Afanas'ev and Stesmans, 2000), and MgO's barriers on GaN are 2.3 eV for holes and 0.1 for electrons, against a measured 1.2 and 2.8 (Supardan and colleagues, 2019)."], "quench_ps": 14.7, "partly_crystallised": false, "strongest_bragg_peak_of_the_cations": 0.334, "barriers_ev": {"electrons": -0.427, "holes": 2.846}, "r2scan_gap_at_one_k_point_ev": 1.798, "largest_force_left_ev_angstrom": 0.112, "structure_from_learned_potential": {"lattice_angstrom": [[9.228, 5.328, 0.0], [-9.228, 5.328, 0.0], [0.0, 0.0, 46.808]], "sites_fractional": [["Si", 0.0006, 0.5017, 0.5866], ["Si", 0.1625, 0.8351, 0.5859], ["Si", 0.0002, 0.0026, 0.5843], ["Si", 0.1696, 0.3368, 0.5847], ["Si", 0.3357, 0.6704, 0.5866], ["Si", 0.333, 0.1699, 0.5848], ["Si", 0.4982, 0.5012, 0.5849], ["Si", 0.6712, 0.8362, 0.5881], ["Si", 0.5002, 0.005, 0.5862], ["Si", 0.6624, 0.3322, 0.5839], ["Si", 0.8344, 0.6681, 0.5858], ["Si", 0.8338, 0.1714, 0.5855], ["C", 0.1672, 0.6698, 0.5732], ["C", 0.3313, 0.0011, 0.5727], ["C", 0.1676, 0.1693, 0.5715], ["C", 0.3341, 0.5045, 0.5716], ["C", 0.5034, 0.8376, 0.574], ["C", 0.4975, 0.335, 0.5711], ["C", 0.6668, 0.6682, 0.5729], ["C", 0.8329, 0.0027, 0.5725], ["C", 0.6656, 0.1675, 0.5714], ["C", 0.8329, 0.5001, 0.5726], ["C", 0.9989, 0.8345, 0.5712], ["C", 0.0022, 0.337, 0.5724], ["Si", 0.1667, 0.6672, 0.5323], ["Si", 0.3327, 0.9999, 0.5319], ["Si", 0.1669, 0.1671, 0.5314], ["Si", 0.3334, 0.5011, 0.5317], ["Si", 0.5011, 0.8342, 0.5327], ["Si", 0.4993, 0.3336, 0.5312], ["Si", 0.6667, 0.6672, 0.5322], ["Si", 0.8326, 0.0, 0.5321], ["Si", 0.6663, 0.1663, 0.5315], ["Si", 0.8335, 0.5001, 0.532], ["Si", 0.9997, 0.8332, 0.5315], ["Si", 0.0004, 0.3341, 0.532], ["C", 0.1667, 0.5, 0.5183], ["C", 0.3333, 0.8333, 0.5183], ["C", 0.1667, 1.0, 0.5183], ["C", 0.3333, 0.3333, 0.5183], ["C", 0.5, 0.6667, 0.5183], ["C", 0.5, 0.1667, 0.5183], ["C", 0.6667, 0.5, 0.5183], ["C", 0.8333, 0.8333, 0.5183], ["C", 0.6667, 1.0, 0.5183], ["C", 0.8333, 0.3333, 0.5183], ["C", 0.0, 0.6667, 0.5183], ["C", 0.0, 0.1667, 0.5183], ["Si", 0.1667, 0.5, 0.4779], ["Si", 0.3333, 0.8333, 0.4779], ["Si", 0.1667, 1.0, 0.4779], ["Si", 0.3333, 0.3333, 0.4779], ["Si", 0.5, 0.6667, 0.4779], ["Si", 0.5, 0.1667, 0.4779], ["Si", 0.6667, 0.5, 0.4779], ["Si", 0.8333, 0.8333, 0.4779], ["Si", 0.6667, 1.0, 0.4779], ["Si", 0.8333, 0.3333, 0.4779], ["Si", 0.0, 0.6667, 0.4779], ["Si", 0.0, 0.1667, 0.4779], ["C", 0.1667, 0.6667, 0.4644], ["C", 0.3333, 0.0, 0.4644], ["C", 0.1667, 0.1667, 0.4644], ["C", 0.3333, 0.5, 0.4644], ["C", 0.5, 0.8333, 0.4644], ["C", 0.5, 0.3333, 0.4644], ["C", 0.6667, 0.6667, 0.4644], ["C", 0.8333, 0.0, 0.4644], ["C", 0.6667, 0.1667, 0.4644], ["C", 0.8333, 0.5, 0.4644], ["C", 0.0, 0.8333, 0.4644], ["C", 0.0, 0.3333, 0.4644], ["Si", 0.1667, 0.6667, 0.4241], ["Si", 0.3333, 0.0, 0.4241], ["Si", 0.1667, 0.1667, 0.4241], ["Si", 0.3333, 0.5, 0.4241], ["Si", 0.5, 0.8333, 0.4241], ["Si", 0.5, 0.3333, 0.4241], ["Si", 0.6667, 0.6667, 0.4241], ["Si", 0.8333, 0.0, 0.4241], ["Si", 0.6667, 0.1667, 0.4241], ["Si", 0.8333, 0.5, 0.4241], ["Si", 0.0, 0.8333, 0.4241], ["Si", 0.0, 0.3333, 0.4241], ["C", 1.0, 0.5, 0.4108], ["C", 0.1667, 0.8333, 0.4108], ["C", 0.0, 0.0, 0.4108], ["C", 0.1667, 0.3333, 0.4108], ["C", 0.3333, 0.6667, 0.4108], ["C", 0.3333, 0.1667, 0.4108], ["C", 0.5, 0.5, 0.4108], ["C", 0.6667, 0.8333, 0.4108], ["C", 0.5, 1.0, 0.4108], ["C", 0.6667, 0.3333, 0.4108], ["C", 0.8333, 0.6667, 0.4108], ["C", 0.8333, 0.1667, 0.4108], ["Si", 1.0, 0.5, 0.3703], ["Si", 0.1667, 0.8333, 0.3703], ["Si", 0.0, 0.0, 0.3703], ["Si", 0.1667, 0.3333, 0.3703], ["Si", 0.3333, 0.6667, 0.3703], ["Si", 0.3333, 0.1667, 0.3703], ["Si", 0.5, 0.5, 0.3703], ["Si", 0.6667, 0.8333, 0.3703], ["Si", 0.5, 1.0, 0.3703], ["Si", 0.6667, 0.3333, 0.3703], ["Si", 0.8333, 0.6667, 0.3703], ["Si", 0.8333, 0.1667, 0.3703], ["C", 0.1667, 0.6667, 0.3568], ["C", 0.3333, 0.0, 0.3568], ["C", 0.1667, 0.1667, 0.3568], ["C", 0.3333, 0.5, 0.3568], ["C", 0.5, 0.8333, 0.3568], ["C", 0.5, 0.3333, 0.3568], ["C", 0.6667, 0.6667, 0.3568], ["C", 0.8333, 0.0, 0.3568], ["C", 0.6667, 0.1667, 0.3568], ["C", 0.8333, 0.5, 0.3568], ["C", 0.0, 0.8333, 0.3568], ["C", 0.0, 0.3333, 0.3568], ["H", 0.1667, 0.6667, 0.334], ["H", 0.3333, 0.0, 0.334], ["H", 0.1667, 0.1667, 0.334], ["H", 0.3333, 0.5, 0.334], ["H", 0.5, 0.8333, 0.334], ["H", 0.5, 0.3333, 0.334], ["H", 0.6667, 0.6667, 0.334], ["H", 0.8333, 0.0, 0.334], ["H", 0.6667, 0.1667, 0.334], ["H", 0.8333, 0.5, 0.334], ["H", 0.0, 0.8333, 0.334], ["H", 0.0, 0.3333, 0.334], ["Si", 0.9968, 0.5022, 1.0], ["Si", 0.1656, 0.8358, 0.9997], ["Si", 0.0022, 0.0076, 0.9995], ["Si", 0.1616, 0.3342, 0.0013], ["Si", 0.3331, 0.67, 0.9993], ["Si", 0.332, 0.1694, 0.0008], ["Si", 0.5005, 0.5078, 0.9987], ["Si", 0.6709, 0.8366, 0.9999], ["Si", 0.4992, 0.0029, 0.0005], ["Si", 0.6646, 0.3337, 1.0], ["Si", 0.8306, 0.6673, 0.0009], ["Si", 0.8319, 0.1705, 0.9995], ["C", 0.1657, 0.6681, 0.0131], ["C", 0.3326, 0.0022, 0.0138], ["C", 0.1674, 0.1711, 0.0146], ["C", 0.3319, 0.5027, 0.0126], ["C", 0.5002, 0.8356, 0.0129], ["C", 0.5002, 0.3384, 0.0125], ["C", 0.6658, 0.6684, 0.0142], ["C", 0.8346, 0.0057, 0.0133], ["C", 0.6649, 0.1682, 0.0134], ["C", 0.831, 0.5006, 0.0137], ["C", 0.9988, 0.8363, 0.0126], ["C", 0.9969, 0.3361, 0.0139], ["Si", 0.1666, 0.6667, 0.0535], ["Si", 0.3331, 0.0002, 0.0538], ["Si", 0.1666, 0.1673, 0.0542], ["Si", 0.3334, 0.5007, 0.0534], ["Si", 0.4999, 0.8336, 0.0534], ["Si", 0.5003, 0.3348, 0.0533], ["Si", 0.6664, 0.6667, 0.0539], ["Si", 0.8337, 0.0011, 0.0535], ["Si", 0.6664, 0.1668, 0.0538], ["Si", 0.8329, 0.4999, 0.0539], ["Si", 0.9998, 0.8341, 0.0533], ["Si", 0.9993, 0.3336, 0.0539], ["C", 0.1667, 0.5, 0.0671], ["C", 0.3333, 0.8333, 0.0671], ["C", 0.1667, 1.0, 0.0671], ["C", 0.3333, 0.3333, 0.0671], ["C", 0.5, 0.6667, 0.0671], ["C", 0.5, 0.1667, 0.0671], ["C", 0.6667, 0.5, 0.0671], ["C", 0.8333, 0.8333, 0.0671], ["C", 0.6667, 1.0, 0.0671], ["C", 0.8333, 0.3333, 0.0671], ["C", 0.0, 0.6667, 0.0671], ["C", 0.0, 0.1667, 0.0671], ["Si", 0.1667, 0.5, 0.1076], ["Si", 0.3333, 0.8333, 0.1076], ["Si", 0.1667, 1.0, 0.1076], ["Si", 0.3333, 0.3333, 0.1076], ["Si", 0.5, 0.6667, 0.1076], ["Si", 0.5, 0.1667, 0.1076], ["Si", 0.6667, 0.5, 0.1076], ["Si", 0.8333, 0.8333, 0.1076], ["Si", 0.6667, 1.0, 0.1076], ["Si", 0.8333, 0.3333, 0.1076], ["Si", 0.0, 0.6667, 0.1076], ["Si", 0.0, 0.1667, 0.1076], ["C", 0.1667, 0.6667, 0.1211], ["C", 0.3333, 0.0, 0.1211], ["C", 0.1667, 0.1667, 0.1211], ["C", 0.3333, 0.5, 0.1211], ["C", 0.5, 0.8333, 0.1211], ["C", 0.5, 0.3333, 0.1211], ["C", 0.6667, 0.6667, 0.1211], ["C", 0.8333, 0.0, 0.1211], ["C", 0.6667, 0.1667, 0.1211], ["C", 0.8333, 0.5, 0.1211], ["C", 0.0, 0.8333, 0.1211], ["C", 0.0, 0.3333, 0.1211], ["Si", 0.1667, 0.6667, 0.1614], ["Si", 0.3333, 0.0, 0.1614], ["Si", 0.1667, 0.1667, 0.1614], ["Si", 0.3333, 0.5, 0.1614], ["Si", 0.5, 0.8333, 0.1614], ["Si", 0.5, 0.3333, 0.1614], ["Si", 0.6667, 0.6667, 0.1614], ["Si", 0.8333, 0.0, 0.1614], ["Si", 0.6667, 0.1667, 0.1614], ["Si", 0.8333, 0.5, 0.1614], ["Si", 0.0, 0.8333, 0.1614], ["Si", 0.0, 0.3333, 0.1614], ["C", 1.0, 0.5, 0.1747], ["C", 0.1667, 0.8333, 0.1747], ["C", 0.0, 0.0, 0.1747], ["C", 0.1667, 0.3333, 0.1747], ["C", 0.3333, 0.6667, 0.1747], ["C", 0.3333, 0.1667, 0.1747], ["C", 0.5, 0.5, 0.1747], ["C", 0.6667, 0.8333, 0.1747], ["C", 0.5, 1.0, 0.1747], ["C", 0.6667, 0.3333, 0.1747], ["C", 0.8333, 0.6667, 0.1747], ["C", 0.8333, 0.1667, 0.1747], ["Si", 1.0, 0.5, 0.2152], ["Si", 0.1667, 0.8333, 0.2152], ["Si", 0.0, 0.0, 0.2152], ["Si", 0.1667, 0.3333, 0.2152], ["Si", 0.3333, 0.6667, 0.2152], ["Si", 0.3333, 0.1667, 0.2152], ["Si", 0.5, 0.5, 0.2152], ["Si", 0.6667, 0.8333, 0.2152], ["Si", 0.5, 1.0, 0.2152], ["Si", 0.6667, 0.3333, 0.2152], ["Si", 0.8333, 0.6667, 0.2152], ["Si", 0.8333, 0.1667, 0.2152], ["C", 0.1667, 0.6667, 0.2286], ["C", 0.3333, 0.0, 0.2286], ["C", 0.1667, 0.1667, 0.2286], ["C", 0.3333, 0.5, 0.2286], ["C", 0.5, 0.8333, 0.2286], ["C", 0.5, 0.3333, 0.2286], ["C", 0.6667, 0.6667, 0.2286], ["C", 0.8333, 0.0, 0.2286], ["C", 0.6667, 0.1667, 0.2286], ["C", 0.8333, 0.5, 0.2286], ["C", 0.0, 0.8333, 0.2286], ["C", 0.0, 0.3333, 0.2286], ["H", 0.1667, 0.6667, 0.2515], ["H", 0.3333, 0.0, 0.2515], ["H", 0.1667, 0.1667, 0.2515], ["H", 0.3333, 0.5, 0.2515], ["H", 0.5, 0.8333, 0.2515], ["H", 0.5, 0.3333, 0.2515], ["H", 0.6667, 0.6667, 0.2515], ["H", 0.8333, 0.0, 0.2515], ["H", 0.6667, 0.1667, 0.2515], ["H", 0.8333, 0.5, 0.2515], ["H", 0.0, 0.8333, 0.2515], ["H", 0.0, 0.3333, 0.2515], ["O", 0.3255, 0.8788, 0.9099], ["O", 0.9613, 0.8475, 0.8689], ["O", 0.3149, 0.3522, 0.9236], ["O", 0.5404, 0.0653, 0.6787], ["Nb", 0.4358, 0.0234, 0.8836], ["O", 0.9794, 0.4944, 0.9648], ["Ga", 0.8095, 0.7938, 0.6437], ["Nb", 0.353, 0.9206, 0.6928], ["O", 0.3372, 0.6717, 0.6211], ["O", 0.5824, 0.1972, 0.8497], ["O", 0.0383, 0.3873, 0.6711], ["Ga", 0.065, 0.6663, 0.6445], ["O", 0.7246, 0.3125, 0.6656], ["O", 0.0041, 0.0007, 0.6189], ["O", 0.0398, 0.4662, 0.7267], ["Nb", 0.3333, 0.3607, 0.647], ["Nb", 0.7321, 0.4875, 0.7611], ["O", 0.8307, 0.0947, 0.6725], ["O", 0.2905, 0.0341, 0.8594], ["Nb", 0.6742, 0.1099, 0.762], ["O", 0.8128, 0.0122, 0.8738], ["Nb", 0.6364, 0.8725, 0.8946], ["O", 0.65, 0.0577, 0.7252], ["O", 0.0294, 0.3049, 0.7766], ["O", 0.5364, 0.1639, 0.9101], ["O", 0.5174, 0.9131, 0.8692], ["Ga", 0.8101, 0.4906, 0.9436], ["O", 0.5202, 0.6926, 0.9178], ["O", 0.3363, 0.0401, 0.7228], ["O", 0.3156, 0.519, 0.7276], ["Ga", 0.6849, 0.6956, 0.9427], ["O", 0.779, 0.3082, 0.7625], ["O", 0.9238, 0.6027, 0.6721], ["O", 0.5051, 0.5342, 0.9638], ["Nb", 0.3707, 0.1408, 0.7585], ["O", 0.3189, 0.4958, 0.6718], ["O", 0.7486, 0.8747, 0.7135], ["O", 0.9706, 0.9078, 0.6689], ["O", 0.2148, 0.1826, 0.7568], ["Ga", 0.9903, 0.0791, 0.6831], ["O", 0.0022, 0.5058, 0.6216], ["O", 0.0089, 0.1851, 0.9174], ["O", 0.0264, 0.0345, 0.9657], ["O", 0.6599, 0.416, 0.8006], ["O", 0.2087, 0.605, 0.7768], ["Nb", 0.746, 0.8401, 0.7514], ["Ga", 0.8676, 0.2736, 0.6528], ["O", 0.5222, 0.3162, 0.7523], ["Nb", 0.7307, 0.4989, 0.6794], ["O", 0.2997, 0.7899, 0.7267], ["Ga", 0.3649, 0.681, 0.6586], ["Nb", 0.2554, 0.1525, 0.835], ["O", 0.1449, 0.33, 0.9662], ["O", 0.6892, 0.6411, 0.6695], ["O", 0.4921, 0.3331, 0.666], ["O", 0.4783, 0.4832, 0.6199], ["Nb", 0.3475, 0.6791, 0.7491], ["O", 0.1488, 0.8376, 0.6217], ["Nb", 0.0032, 0.3444, 0.9352], ["Ga", 0.0148, 0.4643, 0.7662], ["O", 0.117, 0.1617, 0.862], ["Nb", 0.035, 0.1339, 0.7736], ["O", 0.3253, 0.1713, 0.9661], ["Ga", 0.1451, 0.0072, 0.6431], ["Ga", 0.6577, 0.1613, 0.9408], ["O", 0.1432, 0.0377, 0.9122], ["Nb", 0.7863, 0.6831, 0.8807], ["O", 0.816, 0.6485, 0.9659], ["O", 0.1756, 0.1872, 0.6656], ["O", 0.7028, 0.6496, 0.7617], ["O", 0.4872, 0.0503, 0.7735], ["O", 0.8469, 0.6745, 0.6205], ["O", 0.4972, 0.0066, 0.9649], ["O", 0.8309, 0.1825, 0.6195], ["O", 0.792, 0.029, 0.7747], ["O", 0.7338, 0.4893, 0.7192], ["O", 0.1755, 0.8353, 0.9653], ["Nb", 0.6073, 0.3674, 0.8382], ["O", 0.7602, 0.5149, 0.8593], ["O", 0.6873, 0.8351, 0.9661], ["O", 0.4845, 0.8167, 0.6848], ["O", 0.4961, 0.027, 0.6211], ["O", 0.8389, 0.3516, 0.9212], ["O", 0.225, 0.7339, 0.6701], ["O", 0.9243, 0.5734, 0.771], ["O", 0.4146, 0.339, 0.8427], ["Nb", 0.9853, 0.0266, 0.8867], ["O", 0.6664, 0.3263, 0.9643], ["O", 0.0838, 0.1094, 0.8094], ["O", 0.3317, 0.1718, 0.621], ["O", 0.8033, 0.8368, 0.9119], ["O", 0.6846, 0.8327, 0.623], ["O", 0.0441, 0.2013, 0.7157], ["O", 0.3311, 0.1272, 0.8007], ["O", 0.1899, 0.339, 0.6195], ["O", 0.1687, 0.4975, 0.9219], ["O", 0.6566, 0.0047, 0.9207], ["Ga", 0.3597, 0.5377, 0.9356], ["O", 0.3369, 0.6795, 0.9634], ["Nb", 0.132, 0.3974, 0.7049], ["Nb", 0.1881, 0.1747, 0.94], ["Nb", 0.5181, 0.1785, 0.6474], ["O", 0.7348, 0.5693, 0.9168], ["O", 0.946, 0.9327, 0.7585], ["O", 0.6451, 0.7061, 0.8662], ["O", 0.8289, 0.1886, 0.9646], ["Ga", 0.6657, 0.9729, 0.6916], ["Ga", 0.3295, 0.8429, 0.9474], ["O", 0.6327, 0.3137, 0.6181], ["O", 0.2993, 0.0172, 0.6651], ["O", 0.5428, 0.7923, 0.7616]]}, "structure_after_r2scan": {"lattice_angstrom": [[9.228, 5.328, 0.0], [-9.228, 5.328, 0.0], [0.0, 0.0, 46.808]], "sites_fractional": [["Si", 0.0018, 0.4978, 0.586], ["Si", 0.1633, 0.8313, 0.5852], ["Si", 0.0011, 0.9996, 0.5844], ["Si", 0.1695, 0.3324, 0.5843], ["Si", 0.3356, 0.6663, 0.5861], ["Si", 0.3336, 0.1657, 0.5844], ["Si", 0.4983, 0.497, 0.5848], ["Si", 0.6721, 0.8319, 0.5881], ["Si", 0.5008, 0.0007, 0.5852], ["Si", 0.663, 0.3286, 0.5845], ["Si", 0.8364, 0.6645, 0.5853], ["Si", 0.8338, 0.1669, 0.5855], ["C", 0.168, 0.6667, 0.5727], ["C", 0.332, 0.9978, 0.5724], ["C", 0.1683, 0.1658, 0.5713], ["C", 0.3344, 0.5007, 0.5716], ["C", 0.5041, 0.8339, 0.5738], ["C", 0.4987, 0.3318, 0.5713], ["C", 0.6675, 0.6643, 0.5731], ["C", 0.8335, 0.9993, 0.5726], ["C", 0.6667, 0.165, 0.5714], ["C", 0.8333, 0.4963, 0.5726], ["C", 0.9996, 0.8319, 0.5711], ["C", 0.0022, 0.3327, 0.5723], ["Si", 0.1668, 0.6667, 0.532], ["Si", 0.3327, 0.9994, 0.5317], ["Si", 0.167, 0.1665, 0.5313], ["Si", 0.3334, 0.5003, 0.5315], ["Si", 0.5014, 0.8336, 0.5325], ["Si", 0.4995, 0.333, 0.5313], ["Si", 0.6668, 0.6664, 0.5322], ["Si", 0.8327, 0.9994, 0.5321], ["Si", 0.6666, 0.1661, 0.5315], ["Si", 0.8332, 0.4992, 0.532], ["Si", 0.9997, 0.8328, 0.5314], ["Si", 0.0004, 0.3333, 0.5319], ["C", 0.1667, 0.5, 0.5183], ["C", 0.3333, 0.8333, 0.5183], ["C", 0.1667, 1.0, 0.5183], ["C", 0.3333, 0.3333, 0.5183], ["C", 0.5, 0.6667, 0.5183], ["C", 0.5, 0.1667, 0.5183], ["C", 0.6667, 0.5, 0.5183], ["C", 0.8333, 0.8333, 0.5183], ["C", 0.6667, 1.0, 0.5183], ["C", 0.8333, 0.3333, 0.5183], ["C", 0.0, 0.6667, 0.5183], ["C", 0.0, 0.1667, 0.5183], ["Si", 0.1667, 0.5, 0.4779], ["Si", 0.3333, 0.8333, 0.4779], ["Si", 0.1667, 1.0, 0.4779], ["Si", 0.3333, 0.3333, 0.4779], ["Si", 0.5, 0.6667, 0.4779], ["Si", 0.5, 0.1667, 0.4779], ["Si", 0.6667, 0.5, 0.4779], ["Si", 0.8333, 0.8333, 0.4779], ["Si", 0.6667, 1.0, 0.4779], ["Si", 0.8333, 0.3333, 0.4779], ["Si", 0.0, 0.6667, 0.4779], ["Si", 0.0, 0.1667, 0.4779], ["C", 0.1667, 0.6667, 0.4644], ["C", 0.3333, 0.0, 0.4644], ["C", 0.1667, 0.1667, 0.4644], ["C", 0.3333, 0.5, 0.4644], ["C", 0.5, 0.8333, 0.4644], ["C", 0.5, 0.3333, 0.4644], ["C", 0.6667, 0.6667, 0.4644], ["C", 0.8333, 0.0, 0.4644], ["C", 0.6667, 0.1667, 0.4644], ["C", 0.8333, 0.5, 0.4644], ["C", 0.0, 0.8333, 0.4644], ["C", 0.0, 0.3333, 0.4644], ["Si", 0.1667, 0.6667, 0.4241], ["Si", 0.3333, 0.0, 0.4241], ["Si", 0.1667, 0.1667, 0.4241], ["Si", 0.3333, 0.5, 0.4241], ["Si", 0.5, 0.8333, 0.4241], ["Si", 0.5, 0.3333, 0.4241], ["Si", 0.6667, 0.6667, 0.4241], ["Si", 0.8333, 0.0, 0.4241], ["Si", 0.6667, 0.1667, 0.4241], ["Si", 0.8333, 0.5, 0.4241], ["Si", 0.0, 0.8333, 0.4241], ["Si", 0.0, 0.3333, 0.4241], ["C", 1.0, 0.5, 0.4108], ["C", 0.1667, 0.8333, 0.4108], ["C", 0.0, 0.0, 0.4108], ["C", 0.1667, 0.3333, 0.4108], ["C", 0.3333, 0.6667, 0.4108], ["C", 0.3333, 0.1667, 0.4108], ["C", 0.5, 0.5, 0.4108], ["C", 0.6667, 0.8333, 0.4108], ["C", 0.5, 1.0, 0.4108], ["C", 0.6667, 0.3333, 0.4108], ["C", 0.8333, 0.6667, 0.4108], ["C", 0.8333, 0.1667, 0.4108], ["Si", 1.0, 0.5, 0.3703], ["Si", 0.1667, 0.8333, 0.3703], ["Si", 0.0, 0.0, 0.3703], ["Si", 0.1667, 0.3333, 0.3703], ["Si", 0.3333, 0.6667, 0.3703], ["Si", 0.3333, 0.1667, 0.3703], ["Si", 0.5, 0.5, 0.3703], ["Si", 0.6667, 0.8333, 0.3703], ["Si", 0.5, 1.0, 0.3703], ["Si", 0.6667, 0.3333, 0.3703], ["Si", 0.8333, 0.6667, 0.3703], ["Si", 0.8333, 0.1667, 0.3703], ["C", 0.1667, 0.6667, 0.3568], ["C", 0.3333, 0.0, 0.3568], ["C", 0.1667, 0.1667, 0.3568], ["C", 0.3333, 0.5, 0.3568], ["C", 0.5, 0.8333, 0.3568], ["C", 0.5, 0.3333, 0.3568], ["C", 0.6667, 0.6667, 0.3568], ["C", 0.8333, 0.0, 0.3568], ["C", 0.6667, 0.1667, 0.3568], ["C", 0.8333, 0.5, 0.3568], ["C", 0.0, 0.8333, 0.3568], ["C", 0.0, 0.3333, 0.3568], ["H", 0.1667, 0.6667, 0.334], ["H", 0.3333, 0.0, 0.334], ["H", 0.1667, 0.1667, 0.334], ["H", 0.3333, 0.5, 0.334], ["H", 0.5, 0.8333, 0.334], ["H", 0.5, 0.3333, 0.334], ["H", 0.6667, 0.6667, 0.334], ["H", 0.8333, 0.0, 0.334], ["H", 0.6667, 0.1667, 0.334], ["H", 0.8333, 0.5, 0.334], ["H", 0.0, 0.8333, 0.334], ["H", 0.0, 0.3333, 0.334], ["Si", 0.9969, 0.4999, 1.0], ["Si", 0.1656, 0.8336, 0.9997], ["Si", 0.0018, 0.0048, 0.9997], ["Si", 0.1609, 0.3313, 0.0013], ["Si", 0.333, 0.667, 0.9997], ["Si", 0.3321, 0.1671, 0.0011], ["Si", 0.5002, 0.5048, 0.999], ["Si", 0.6704, 0.8344, 0.9997], ["Si", 0.499, 0.0006, 0.0007], ["Si", 0.6639, 0.3312, 0.0001], ["Si", 0.8305, 0.6651, 0.001], ["Si", 0.8309, 0.1671, 0.9995], ["C", 0.1655, 0.6659, 0.013], ["C", 0.3325, 0.0003, 0.0137], ["C", 0.1671, 0.1688, 0.0145], ["C", 0.3312, 0.4997, 0.0126], ["C", 0.5002, 0.8334, 0.0128], ["C", 0.4999, 0.3362, 0.0126], ["C", 0.6658, 0.6667, 0.014], ["C", 0.8341, 0.003, 0.0131], ["C", 0.6647, 0.1661, 0.0134], ["C", 0.831, 0.4986, 0.0136], ["C", 0.9986, 0.8341, 0.0125], ["C", 0.9965, 0.3337, 0.0136], ["Si", 0.1664, 0.6662, 0.0535], ["Si", 0.333, 0.9998, 0.0539], ["Si", 0.1666, 0.1669, 0.0542], ["Si", 0.3331, 0.5, 0.0535], ["Si", 0.5, 0.8332, 0.0535], ["Si", 0.5003, 0.3344, 0.0535], ["Si", 0.6664, 0.6665, 0.0539], ["Si", 0.8336, 0.0007, 0.0534], ["Si", 0.6663, 0.1663, 0.0538], ["Si", 0.8328, 0.4995, 0.0539], ["Si", 0.9997, 0.8336, 0.0534], ["Si", 0.999, 0.3332, 0.0538], ["C", 0.1667, 0.5, 0.0671], ["C", 0.3333, 0.8333, 0.0671], ["C", 0.1667, 1.0, 0.0671], ["C", 0.3333, 0.3333, 0.0671], ["C", 0.5, 0.6667, 0.0671], ["C", 0.5, 0.1667, 0.0671], ["C", 0.6667, 0.5, 0.0671], ["C", 0.8333, 0.8333, 0.0671], ["C", 0.6667, 1.0, 0.0671], ["C", 0.8333, 0.3333, 0.0671], ["C", 0.0, 0.6667, 0.0671], ["C", 0.0, 0.1667, 0.0671], ["Si", 0.1667, 0.5, 0.1076], ["Si", 0.3333, 0.8333, 0.1076], ["Si", 0.1667, 1.0, 0.1076], ["Si", 0.3333, 0.3333, 0.1076], ["Si", 0.5, 0.6667, 0.1076], ["Si", 0.5, 0.1667, 0.1076], ["Si", 0.6667, 0.5, 0.1076], ["Si", 0.8333, 0.8333, 0.1076], ["Si", 0.6667, 1.0, 0.1076], ["Si", 0.8333, 0.3333, 0.1076], ["Si", 0.0, 0.6667, 0.1076], ["Si", 0.0, 0.1667, 0.1076], ["C", 0.1667, 0.6667, 0.1211], ["C", 0.3333, 0.0, 0.1211], ["C", 0.1667, 0.1667, 0.1211], ["C", 0.3333, 0.5, 0.1211], ["C", 0.5, 0.8333, 0.1211], ["C", 0.5, 0.3333, 0.1211], ["C", 0.6667, 0.6667, 0.1211], ["C", 0.8333, 0.0, 0.1211], ["C", 0.6667, 0.1667, 0.1211], ["C", 0.8333, 0.5, 0.1211], ["C", 0.0, 0.8333, 0.1211], ["C", 0.0, 0.3333, 0.1211], ["Si", 0.1667, 0.6667, 0.1614], ["Si", 0.3333, 0.0, 0.1614], ["Si", 0.1667, 0.1667, 0.1614], ["Si", 0.3333, 0.5, 0.1614], ["Si", 0.5, 0.8333, 0.1614], ["Si", 0.5, 0.3333, 0.1614], ["Si", 0.6667, 0.6667, 0.1614], ["Si", 0.8333, 0.0, 0.1614], ["Si", 0.6667, 0.1667, 0.1614], ["Si", 0.8333, 0.5, 0.1614], ["Si", 0.0, 0.8333, 0.1614], ["Si", 0.0, 0.3333, 0.1614], ["C", 1.0, 0.5, 0.1747], ["C", 0.1667, 0.8333, 0.1747], ["C", 0.0, 0.0, 0.1747], ["C", 0.1667, 0.3333, 0.1747], ["C", 0.3333, 0.6667, 0.1747], ["C", 0.3333, 0.1667, 0.1747], ["C", 0.5, 0.5, 0.1747], ["C", 0.6667, 0.8333, 0.1747], ["C", 0.5, 1.0, 0.1747], ["C", 0.6667, 0.3333, 0.1747], ["C", 0.8333, 0.6667, 0.1747], ["C", 0.8333, 0.1667, 0.1747], ["Si", 1.0, 0.5, 0.2152], ["Si", 0.1667, 0.8333, 0.2152], ["Si", 0.0, 0.0, 0.2152], ["Si", 0.1667, 0.3333, 0.2152], ["Si", 0.3333, 0.6667, 0.2152], ["Si", 0.3333, 0.1667, 0.2152], ["Si", 0.5, 0.5, 0.2152], ["Si", 0.6667, 0.8333, 0.2152], ["Si", 0.5, 1.0, 0.2152], ["Si", 0.6667, 0.3333, 0.2152], ["Si", 0.8333, 0.6667, 0.2152], ["Si", 0.8333, 0.1667, 0.2152], ["C", 0.1667, 0.6667, 0.2286], ["C", 0.3333, 0.0, 0.2286], ["C", 0.1667, 0.1667, 0.2286], ["C", 0.3333, 0.5, 0.2286], ["C", 0.5, 0.8333, 0.2286], ["C", 0.5, 0.3333, 0.2286], ["C", 0.6667, 0.6667, 0.2286], ["C", 0.8333, 0.0, 0.2286], ["C", 0.6667, 0.1667, 0.2286], ["C", 0.8333, 0.5, 0.2286], ["C", 0.0, 0.8333, 0.2286], ["C", 0.0, 0.3333, 0.2286], ["H", 0.1667, 0.6667, 0.2515], ["H", 0.3333, 0.0, 0.2515], ["H", 0.1667, 0.1667, 0.2515], ["H", 0.3333, 0.5, 0.2515], ["H", 0.5, 0.8333, 0.2515], ["H", 0.5, 0.3333, 0.2515], ["H", 0.6667, 0.6667, 0.2515], ["H", 0.8333, 0.0, 0.2515], ["H", 0.6667, 0.1667, 0.2515], ["H", 0.8333, 0.5, 0.2515], ["H", 0.0, 0.8333, 0.2515], ["H", 0.0, 0.3333, 0.2515], ["O", 0.3274, 0.8621, 0.9105], ["O", 0.9592, 0.833, 0.8696], ["O", 0.313, 0.3459, 0.9239], ["O", 0.5346, 0.0384, 0.6777], ["Nb", 0.4445, 0.0074, 0.8853], ["O", 0.9794, 0.4898, 0.9646], ["Ga", 0.803, 0.7758, 0.6438], ["Nb", 0.3488, 0.898, 0.6918], ["O", 0.3402, 0.6651, 0.6204], ["O", 0.5918, 0.1794, 0.8513], ["O", 0.0297, 0.3541, 0.6719], ["Ga", 0.0517, 0.6564, 0.6429], ["O", 0.7177, 0.2864, 0.6665], ["O", 0.0079, 0.998, 0.6189], ["O", 0.0442, 0.4366, 0.7269], ["Nb", 0.3313, 0.3452, 0.6459], ["Nb", 0.73, 0.4483, 0.7607], ["O", 0.8237, 0.0619, 0.6726], ["O", 0.2969, 0.0096, 0.8604], ["Nb", 0.6659, 0.067, 0.7614], ["O", 0.8131, 0.0005, 0.8737], ["Nb", 0.6359, 0.8601, 0.8939], ["O", 0.6441, 0.0241, 0.7242], ["O", 0.0286, 0.271, 0.7767], ["O", 0.5296, 0.1571, 0.9108], ["O", 0.5123, 0.8875, 0.8681], ["Ga", 0.8122, 0.4854, 0.9444], ["O", 0.5222, 0.6821, 0.9178], ["O", 0.3301, 0.0089, 0.723], ["O", 0.3182, 0.4892, 0.7272], ["Ga", 0.6837, 0.6892, 0.9435], ["O", 0.7649, 0.2646, 0.7614], ["O", 0.9145, 0.5778, 0.6713], ["O", 0.5042, 0.5289, 0.9639], ["Nb", 0.3667, 0.1054, 0.7592], ["O", 0.3108, 0.4756, 0.6714], ["O", 0.7382, 0.8351, 0.7129], ["O", 0.97, 0.8867, 0.668], ["O", 0.2135, 0.1502, 0.7573], ["Ga", 0.9896, 0.0555, 0.6829], ["O", 0.008, 0.5004, 0.6208], ["O", 0.0072, 0.1758, 0.9168], ["O", 0.0259, 0.0307, 0.9656], ["O", 0.6623, 0.3845, 0.8008], ["O", 0.2155, 0.5773, 0.7764], ["Nb", 0.7454, 0.8024, 0.7508], ["Ga", 0.857, 0.2404, 0.6546], ["O", 0.5195, 0.2809, 0.753], ["Nb", 0.7222, 0.4752, 0.6792], ["O", 0.2988, 0.7581, 0.7251], ["Ga", 0.3482, 0.6567, 0.6578], ["Nb", 0.252, 0.1177, 0.8355], ["O", 0.1423, 0.3229, 0.966], ["O", 0.6855, 0.6208, 0.6689], ["O", 0.4912, 0.3185, 0.6659], ["O", 0.4774, 0.4746, 0.62], ["Nb", 0.3498, 0.6514, 0.7478], ["O", 0.1501, 0.8316, 0.6212], ["Nb", 0.0024, 0.3359, 0.9352], ["Ga", 0.0255, 0.4352, 0.7665], ["O", 0.1155, 0.1352, 0.8608], ["Nb", 0.0308, 0.0978, 0.7733], ["O", 0.3257, 0.1679, 0.9662], ["Ga", 0.1453, 0.994, 0.6423], ["Ga", 0.6557, 0.1567, 0.9409], ["O", 0.143, 0.0285, 0.9127], ["Nb", 0.7847, 0.6693, 0.881], ["O", 0.8154, 0.6445, 0.9658], ["O", 0.1738, 0.172, 0.6655], ["O", 0.7049, 0.6149, 0.7624], ["O", 0.4787, 0.0078, 0.7727], ["O", 0.8533, 0.6678, 0.6203], ["O", 0.4978, 0.0021, 0.9649], ["O", 0.8291, 0.1719, 0.6196], ["O", 0.7929, 0.993, 0.7731], ["O", 0.7289, 0.462, 0.719], ["O", 0.1758, 0.8323, 0.9652], ["Nb", 0.6068, 0.3431, 0.8385], ["O", 0.7506, 0.5014, 0.8588], ["O", 0.6859, 0.8321, 0.9657], ["O", 0.475, 0.7885, 0.6836], ["O", 0.4969, 0.0192, 0.6203], ["O", 0.8378, 0.3428, 0.9213], ["O", 0.2152, 0.7187, 0.6688], ["O", 0.9222, 0.53, 0.7703], ["O", 0.4104, 0.3063, 0.8414], ["Nb", 0.9835, 0.0125, 0.8879], ["O", 0.666, 0.3226, 0.9644], ["O", 0.0773, 0.0664, 0.8087], ["O", 0.3323, 0.1636, 0.6209], ["O", 0.804, 0.8278, 0.9121], ["O", 0.6853, 0.8231, 0.623], ["O", 0.0426, 0.1709, 0.716], ["O", 0.325, 0.0878, 0.8011], ["O", 0.1899, 0.3298, 0.6192], ["O", 0.1672, 0.4886, 0.9217], ["O", 0.6436, 0.999, 0.9178], ["Ga", 0.3595, 0.5318, 0.9363], ["O", 0.3364, 0.6731, 0.9636], ["Nb", 0.1329, 0.3667, 0.7044], ["Nb", 0.188, 0.1679, 0.9405], ["Nb", 0.5161, 0.1622, 0.6472], ["O", 0.7356, 0.5595, 0.9168], ["O", 0.9467, 0.901, 0.7559], ["O", 0.648, 0.7001, 0.8663], ["O", 0.826, 0.1801, 0.9642], ["Ga", 0.6583, 0.9356, 0.6912], ["Ga", 0.3303, 0.8371, 0.9485], ["O", 0.6347, 0.3071, 0.6189], ["O", 0.2993, 0.0045, 0.6649], ["O", 0.5453, 0.7663, 0.7604]]}, "definitions": "The barrier for holes is the channel's valence edge less the insulator's, and that for electrons is the insulator's conduction edge less the channel's. By our own rule, the glass's valence edge passes over one filled level for every 20 anions, which in oxides usually puts it 0.2 to 0.7 eV under the highest, and with nitrogen can put it further. Its conduction edge passes over up to as many empty levels that are spread over fewer than ten atoms.", "run_times": ["r²SCAN and HSE06 on the channel's crystal (8 atoms): 8 s on 16 vCPUs (Intel Xeon).", "melt, quench and vibrations of the glass with PET-MAD, 6 runs (105 atoms): 1,709 to 2,204 s each on 4 vCPUs (AMD EPYC, Intel Xeon).", "r²SCAN relaxation of the glass in the DFT code, 6 runs (105 atoms): 209 to 713 s each on 16 vCPUs (AMD EPYC).", "levels of the glass in the DFT code, once with HSE06 and twice with dielectric-dependent PBE0, 6 runs (105 atoms): 362 to 730 s each on 16 vCPUs (AMD EPYC, Intel Xeon).", "melt and quench of the insulator on the channel with PET-MAD, 10 runs (279 atoms): 1,047 to 1,952 s each on 16 vCPUs (AMD EPYC, Intel Xeon).", "r²SCAN relaxation of the stack in the DFT code, 10 runs (375 atoms): 314 to 676 s each on 16 vCPUs (AMD EPYC, Intel Xeon)."]}